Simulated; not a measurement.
{"formula": "Li3PaI2Cl6", "space_group": "C2/m", "property": "effective masses", "method": {"name": "r²SCAN+rVV10 without spin–orbit coupling or phonons, as the bare bands' conductivity masses, averaged over each edge's carriers at 300 K", "program": "The DFT code and BoltzTraP2 26.3.1"}, "notes": ["A carrier's mass is the harmonic mean over directions.", "The distance to the next band is the least at one k-point, among the states within 0.1 eV of the edge.", "A density-of-states mass gives the effective density of states at 300 K, and can lie under the conductivity mass where a band isn't parabolic.", "Values are capped at 50 mₑ. A heavier mass is only rough, and the interpolation's noise can make it far too light.", "In reality an actinide's 5f bands are much changed by spin–orbit coupling and by correlation, which are left out, so the figures for any edge that is made of them are only a rough guide.", "Coordinates of k are in the reciprocal axes of the conventional cell.", "The remaining notes are on the crystal's structure and ground state.", "Few compounds of Pa have been made, so a missing competing phase is likelier than usual.", "Where empty 5f levels set the gap, that in r²SCAN+rVV10 can be far narrower than a hybrid functional's, and we haven't tested it against measurement.", "With spin–orbit coupling a gap in r²SCAN+rVV10 is usually too narrow, so it needn't be nearer the real one than the gap without."], "caution": "Some of these results are doubtful; see the notes after them.", "values": {"electron_mass_mₑ": "over 50", "electron_masses_by_direction_mₑ": {"along c": "over 50", "along a": "over 50", "along b": "over 50"}, "electron_density_of_states_mass_mₑ": 26, "effective_density_of_conduction_states_at_300_K_per_cm3": 3.2e+21, "conduction_bottom_at": "zone-boundary point k = (0, 0, 0.5)", "distance_to_the_next_conduction_band_eV": 0.24, "hole_mass_mₑ": 6.5, "hole_masses_by_direction_mₑ": {"at 2° from a": 2.8, "along b": 13, "at 2° from the normal to the ab plane": 37}, "hole_density_of_states_mass_mₑ": 7.8, "effective_density_of_valence_states_at_300_K_per_cm3": 5.5e+20, "valence_top_at": "zone-boundary point k = (0, 0, 0.5)", "distance_to_the_next_valence_band_eV": 0.0}, "structure": {"cell": {"a": 13.87, "b": 7.801, "c": 5.998, "beta": 90.53}, "sites": [["Li", "2a", 0, 0, 0], ["Li", "4f", 0.25, 0.25, 0.5], ["Pa", "2d", 0, 0.5, 0.5], ["I", "4i", 0.1723, 0, 0.229], ["Cl", "4i", 0.345, 0, 0.7298], ["Cl", "8j", 0.0764, 0.2679, 0.7459]], "relaxed_in": "r²SCAN+rVV10", "starting_structure": "a calculated one from the Alexandria database"}, "ground_state": {"method": "r²SCAN+rVV10", "program": "dft", "energy_above_hull_meV_per_atom": 66, "magnetic_order": "none"}, "notes_on_the_results": {"notes": ["Electrons, whose edge lies at the zone-boundary point k = (0, 0, 0.5): 160 mₑ along c, 380 along a and 810 along b, with a harmonic mean of 290. Their density-of-states mass, with all bands and valleys, is 25.6 mₑ. At the edge's own wavevector, the next band lies 0.30 eV higher. Among the states within 0.1 eV of the edge, that vertical distance falls to about 0.24 eV.", "With spin–orbit coupling the conduction bottom is at Γ, so the electrons' masses may differ from these.", "The gap of these bands, 1.07 eV, is well under HSE06's with spin–orbit coupling, 1.79, so their edges may be other states than the real ones, or have other shapes."], "on_the_method": {"known_error": "We have no test on bands as narrow as its electrons' and holes', whose masses depend strongly on the functional, and whose real carriers often hop as small polarons."}}, "run_times": {"this_property": ["r²SCAN+rVV10 single point with band energies, 5 runs (12 atoms, 30 k-points): from 14 s (bands at 48 k-points) to 40 s (bands at 320 k-points) on 16 vCPUs (Intel Xeon), summing to 2.3 min.", "BoltzTraP2, band interpolation and Boltzmann transport (12 atoms, 8 bands, 567 irreducible k-points): 6 s on 4 vCPUs (Intel Xeon).", "Together these used 37 vCPU-minutes."]}}